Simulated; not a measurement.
{"material": "Pd(111) on LaScO₃(010) (orthorhombic perovskite structure)", "family": "metal films on oxides and halides", "design": {"metal": "Pd(111)", "substrate": "LaScO3(010)"}, "interface": "Pd(111) on LaScO₃(010) (orthorhombic perovskite structure)", "metal_structure": "fcc", "model": "A clean film on a clean face, at 0 K. It is strained to a common cell with at least six of its atoms to a layer, and never to a smaller one or a multiple of that, even where the two lattices match, so it usually meets the face at many different sites. The work of adhesion is the work to part them, or twice the metal's surface energy if that is less. The contact angle follows from it by the Young–Dupré equation.", "method": "r²SCAN+rVV10 with PAW at 450 eV, in the DFT code. The learned potential PET-MAD searched for the face's reconstruction and the film's placing, and DFT relaxed the lowest that it found, with the ceramic's lower half held and the film's outer layers rigid. There is no dipole correction. The ceramic's surface energy is that of the lowest reconstruction that PET-MAD found in short searches of the face's smallest cell and of larger ones, by r²SCAN+rVV10, with its own PAW datasets and a smooth cutoff centred on 540 eV. It was relaxed on the slab's top, and the underside's share was taken off, so that the value is for a slab with it on both faces. A longer search might lower it. Each material's crystal, the ceramic's surface energy, the metal's and an insulator's band edges were calculated once beforehand, and aren't among this design's timed runs. The crystals and edges are from the DFT code, and a surface energy whose method isn't given above is from the DFT code.", "check_against_measurements": {"summary": "The work of adhesion was compared with published wetting, mostly read at second hand (Harding 1970, Ogino 1973, Li 1992, Gladkikh 2015, and others). Nearly all is of liquid drops, whose works were divided by 0.78, the median ratio of the liquids' measured tensions to the calculated surface energies. On 46 pairs, changes were 0.73 J/m² off, against 0.84 for predicting none, but changes of substrate alone were no better than predicting none, and Fe, Co and Ni on silica came out about 1 J/m² too low. So the least change is supported only for a change of metal. A single contact angle, fitted to all pairs, does better, at 0.60. Pairs that reacted in the laboratory were left out, though some are allowed here, such as Ti on MgO. The angle was not scored, and the height and the barrier are unchecked. Three pairs that were found later, on Y₂O₃ and BaTiO₃, were missed by 0.4 to 0.6 J/m², and leave those figures nearly as they are. Only 16 of the listed crystals were compared, so the rest are unchecked, as are films of Sb, Bi and compounds.", "properties": {"work of adhesion": {"bar": "missed, with an error in a change of 0.73 J/m² where at most 0.45 was allowed, and 73% of signs right where 80% were needed", "least_change_taken_as_resolved": "0.8 J/m²"}}, "failed": {"a work of adhesion's change between two substrates": "an error in a change of 0.68 J/m², against a bar of 0.45 and 0.60 for predicting no change"}}, "warnings": ["This face is polar, so half of its outermost plane was moved to the slab's other side. A real one may be compensated otherwise."], "caution": "Some of these results are doubtful; see the notes after them.", "work_of_adhesion_J_per_m2": null, "work_to_part_J_per_m2": null, "work_to_part_before_sides_relax_J_per_m2": null, "work_to_part_by_PET_MAD_J_per_m2": null, "given_back_as_sides_relax_J_per_m2": null, "contact_angle_degrees": null, "metal_surface_energy_J_per_m2": 1.89, "ceramic_surface_energy_mean_of_both_faces_J_per_m2": 1.75, "first_layer_above_highest_ceramic_atom_angstrom": 1.93, "first_layer_to_nearest_ceramic_atom": {"Pd–Sc": {"least_angstrom": 2.47, "mean_angstrom": 3.07, "film_atoms": 10, "film_atoms_near_the_least": 3, "near_means_within_angstrom": 0.35}, "Pd–O": {"least_angstrom": 2.09, "mean_angstrom": 2.97, "film_atoms": 10, "film_atoms_near_the_least": 3, "near_means_within_angstrom": 0.35}, "Pd–La": {"least_angstrom": 3.55, "mean_angstrom": 4.25, "film_atoms": 10, "film_atoms_near_the_least": 1, "near_means_within_angstrom": 0.35}}, "in_the_top_angstrom_of_a_cell_of_the_bare_face": "1 Sc and 2 O, for the reconstruction under the film", "area_angstrom2": 65.4, "film_principal_strains": [0.0676, -0.0654], "angle_as_laid_between_film_shortest_in_plane_bond_and_face_shortest_repeat_degrees": 0.0, "k_mesh": [5, 2, 1], "electron_barrier_with_HSE06_edges_eV": null, "ceramic_HSE06_gap_on_its_mesh_eV": 5.86, "barrier_range_over_the_middle_atoms_eV": null, "barrier_definition": "The bulk's HSE06 conduction edge, lined up on the electrostatic potential at the slab's middle atoms, less the slab's r²SCAN+rVV10 Fermi level. The range is the span of those atoms' line-ups. That span is between single sites of a thin, relaxed slab, and isn't the mean's error. In 173 test designs the innermost atoms alone moved the mean by at most about 0.25 eV.", "bulk_HSE06_and_r2SCAN_edges_seconds_on_16_CPUs": 309, "crystals": ["LaScO₃ is indexed in Pnma, with a = 5.776 Å, b = 8.071 Å, c = 5.665 Å, as DFT relaxed it. It started from the Crystallography Open Database's entry 1532823, which PET-MAD relaxed first."], "structure_relaxed_by_PET_MAD": {"cell_angstrom": [[5.665, 0.0, 0.0], [0.0, 11.551, 0.0], [0.0, 0.0, 35.846]], "elements": ["Sc", "Sc", "O", "O", "O", "O", "La", "La", "La", "La", "O", "O", "O", "O", "O", "O", "O", "O", "Sc", "Sc", "Sc", "Sc", "O", "O", "O", "O", "La", "La", "La", "La", "O", "O", "O", "O", "O", "O", "O", "O", "Sc", "Sc", "Sc", "Sc", "O", "O", "O", "O", "La", "La", "La", "La", "O", "O", "O", "O", "O", "O", "O", "O", "Sc", "Sc", "Sc", "Sc", "O", "O", "O", "O", "La", "La", "La", "La", "O", "O", "O", "O", "O", "O", "O", "O", "Sc", "Sc", "Pd", "Pd", "Pd", "Pd", "Pd", "Pd", "Pd", "Pd", "Pd", "Pd", "Pd", "Pd", "Pd", "Pd", "Pd", "Pd", "Pd", "Pd", "Pd", "Pd", "Pd", "Pd", "Pd", "Pd", "Pd", "Pd", "Pd", "Pd", "Pd", "Pd", "Pd", "Pd", "Pd", "Pd", "Pd", "Pd", "Pd", "Pd", "Pd", "Pd"], "positions_angstrom": [[2.74, 2.979, 5.5], [2.74, 8.755, 5.5], [1.393, 1.767, 5.837], [1.393, 7.543, 5.837], [1.782, 4.508, 5.894], [1.782, 10.283, 5.894], [2.696, 0.258, 7.429], [2.696, 6.034, 7.429], [0.179, 3.242, 7.424], [0.179, 9.017, 7.424], [3.546, 2.675, 7.278], [3.546, 8.45, 7.278], [4.959, 5.476, 7.501], [4.959, 11.252, 7.501], [1.659, 4.567, 9.017], [1.659, 10.343, 9.017], [1.191, 1.709, 8.992], [1.191, 7.485, 8.992], [2.867, 2.889, 9.463], [2.867, 8.665, 9.463], [5.61, 0.015, 9.402], [5.61, 5.791, 9.402], [3.99, 1.208, 9.883], [3.99, 6.984, 9.883], [4.49, 4.072, 9.923], [4.49, 9.847, 9.923], [2.88, 5.53, 11.47], [2.88, 11.305, 11.47], [5.61, 2.636, 11.471], [5.61, 8.411, 11.471], [2.289, 3.058, 11.447], [2.289, 8.834, 11.447], [0.55, 0.185, 11.461], [0.55, 5.961, 11.461], [4.507, 4.068, 13.063], [4.507, 9.844, 13.063], [3.99, 1.18, 13.063], [3.99, 6.956, 13.063], [0.0, 0.0, 13.481], [0.0, 5.776, 13.481], [2.832, 2.888, 13.481], [2.832, 8.664, 13.481], [1.15, 1.716, 13.886], [1.143, 7.493, 13.89], [1.689, 4.605, 13.873], [1.686, 10.382, 13.869], [2.766, 0.251, 15.505], [2.775, 6.024, 15.512], [0.061, 3.118, 15.511], [0.054, 8.93, 15.5], [3.403, 2.676, 15.508], [3.392, 8.456, 15.485], [5.104, 5.548, 15.51], [5.105, 11.383, 15.507], [1.66, 4.572, 17.014], [1.625, 10.341, 16.988], [1.19, 1.655, 17.041], [1.139, 7.456, 17.062], [2.8, 2.863, 17.592], [2.8, 8.657, 17.541], [0.025, 11.569, 17.532], [0.018, 5.744, 17.518], [4.024, 1.181, 18.05], [3.992, 6.925, 17.947], [4.513, 4.071, 18.031], [4.499, 9.869, 17.919], [2.982, 5.408, 19.609], [2.997, 11.188, 19.648], [5.548, 2.627, 19.694], [5.607, 8.405, 19.441], [2.127, 3.191, 19.474], [2.16, 8.984, 19.424], [0.681, 0.19, 19.655], [0.694, 5.996, 19.621], [4.61, 4.172, 21.182], [4.59, 9.859, 20.989], [4.236, 1.113, 21.245], [4.155, 7.005, 21.032], [5.674, 11.385, 21.539], [5.597, 5.788, 21.488], [6.966, 8.37, 23.382], [4.027, 8.531, 22.52], [2.402, 10.708, 23.463], [5.204, 10.451, 23.896], [3.667, 12.965, 23.285], [2.041, 15.376, 23.48], [6.518, 12.979, 23.571], [4.841, 15.291, 23.393], [3.23, 6.296, 23.641], [6.096, 6.028, 23.903], [7.577, 6.738, 25.942], [4.671, 6.76, 25.934], [3.142, 8.986, 25.489], [5.963, 8.959, 25.893], [3.976, 11.397, 25.924], [2.435, 13.66, 25.72], [6.881, 11.371, 25.858], [5.186, 13.67, 25.78], [3.589, 15.976, 25.778], [6.43, 15.901, 25.886], [2.188, 5.146, 28.099], [5.02, 5.146, 28.099], [3.32, 7.457, 28.099], [6.153, 7.457, 28.099], [4.453, 9.767, 28.099], [2.754, 12.077, 28.099], [7.286, 9.767, 28.099], [5.586, 12.077, 28.099], [3.887, 14.388, 28.099], [6.719, 14.388, 28.099], [7.474, 8.227, 30.346], [4.642, 8.227, 30.346], [2.943, 10.537, 30.346], [5.775, 10.537, 30.346], [4.076, 12.848, 30.346], [2.376, 15.158, 30.346], [6.908, 12.848, 30.346], [5.209, 15.158, 30.346], [3.509, 5.917, 30.346], [6.342, 5.917, 30.346]]}, "structure_relaxed_by_DFT": {"cell_angstrom": [[5.665, 0.0, 0.0], [0.0, 11.551, 0.0], [0.0, 0.0, 35.846]], "elements": ["Sc", "Sc", "O", "O", "O", "O", "La", "La", "La", "La", "O", "O", "O", "O", "O", "O", "O", "O", "Sc", "Sc", "Sc", "Sc", "O", "O", "O", "O", "La", "La", "La", "La", "O", "O", "O", "O", "O", "O", "O", "O", "Sc", "Sc", "Sc", "Sc", "O", "O", "O", "O", "La", "La", "La", "La", "O", "O", "O", "O", "O", "O", "O", "O", "Sc", "Sc", "Sc", "Sc", "O", "O", "O", "O", "La", "La", "La", "La", "O", "O", "O", "O", "O", "O", "O", "O", "Sc", "Sc", "Pd", "Pd", "Pd", "Pd", "Pd", "Pd", "Pd", "Pd", "Pd", "Pd", "Pd", "Pd", "Pd", "Pd", "Pd", "Pd", "Pd", "Pd", "Pd", "Pd", "Pd", "Pd", "Pd", "Pd", "Pd", "Pd", "Pd", "Pd", "Pd", "Pd", "Pd", "Pd", "Pd", "Pd", "Pd", "Pd", "Pd", "Pd", "Pd", "Pd"], "positions_angstrom": [[2.74, 2.979, 5.5], [2.74, 8.755, 5.5], [1.393, 1.767, 5.837], [1.393, 7.543, 5.837], [1.782, 4.508, 5.894], [1.782, 10.283, 5.894], [2.696, 0.258, 7.429], [2.696, 6.034, 7.429], [0.179, 3.242, 7.424], [0.179, 9.017, 7.424], [3.546, 2.675, 7.278], [3.546, 8.45, 7.278], [4.959, 5.476, 7.501], [4.959, 11.252, 7.501], [1.659, 4.567, 9.017], [1.659, 10.343, 9.017], [1.191, 1.709, 8.992], [1.191, 7.485, 8.992], [2.867, 2.889, 9.463], [2.867, 8.665, 9.463], [5.61, 0.015, 9.402], [5.61, 5.791, 9.402], [3.99, 1.208, 9.883], [3.99, 6.984, 9.883], [4.49, 4.072, 9.923], [4.49, 9.847, 9.923], [2.88, 5.53, 11.47], [2.88, 11.305, 11.47], [5.61, 2.636, 11.471], [5.61, 8.411, 11.471], [2.289, 3.058, 11.447], [2.289, 8.834, 11.447], [0.55, 0.185, 11.461], [0.55, 5.961, 11.461], [4.507, 4.068, 13.063], [4.507, 9.844, 13.063], [3.99, 1.18, 13.063], [3.99, 6.956, 13.063], [0.0, 0.0, 13.481], [0.0, 5.776, 13.481], [2.832, 2.888, 13.481], [2.832, 8.664, 13.481], [1.162, 1.707, 13.902], [1.154, 7.485, 13.906], [1.673, 4.594, 13.889], [1.67, 10.372, 13.891], [2.767, 0.253, 15.495], [2.773, 6.025, 15.49], [0.051, 3.12, 15.49], [0.047, 8.93, 15.481], [3.384, 2.706, 15.52], [3.377, 8.482, 15.498], [5.112, 5.576, 15.52], [5.112, 11.412, 15.516], [1.671, 4.605, 17.063], [1.632, 10.37, 17.042], [1.162, 1.689, 17.096], [1.123, 7.48, 17.102], [2.789, 2.873, 17.578], [2.79, 8.658, 17.534], [0.013, 11.577, 17.511], [0.013, 5.755, 17.503], [4.01, 1.188, 18.03], [3.989, 6.935, 17.951], [4.498, 4.084, 18.026], [4.475, 9.884, 17.912], [2.958, 5.428, 19.558], [2.964, 11.213, 19.578], [5.553, 2.644, 19.634], [5.601, 8.421, 19.411], [2.121, 3.196, 19.488], [2.146, 8.981, 19.441], [0.644, 0.193, 19.663], [0.667, 5.992, 19.632], [4.606, 4.168, 21.205], [4.536, 9.875, 20.981], [4.185, 1.123, 21.241], [4.148, 7.028, 21.057], [5.625, 11.397, 21.514], [5.584, 5.799, 21.477], [6.915, 8.366, 23.444], [3.814, 8.6, 22.472], [2.402, 10.679, 23.475], [5.201, 10.44, 23.855], [3.644, 12.952, 23.271], [2.034, 15.351, 23.496], [6.502, 12.952, 23.57], [4.824, 15.276, 23.364], [3.239, 6.288, 23.609], [6.111, 5.985, 23.878], [7.583, 6.752, 25.887], [4.674, 6.772, 25.871], [3.13, 9.008, 25.513], [5.937, 8.97, 25.877], [3.996, 11.417, 25.874], [2.437, 13.659, 25.693], [6.892, 11.364, 25.816], [5.18, 13.696, 25.731], [3.6, 15.989, 25.735], [6.447, 15.907, 25.866], [2.213, 5.13, 28.041], [5.045, 5.13, 28.041], [3.346, 7.44, 28.041], [6.178, 7.44, 28.041], [4.479, 9.75, 28.041], [2.779, 12.06, 28.041], [7.311, 9.75, 28.041], [5.612, 12.06, 28.041], [3.912, 14.371, 28.041], [6.745, 14.371, 28.041], [7.5, 8.21, 30.288], [4.668, 8.21, 30.288], [2.968, 10.52, 30.288], [5.8, 10.52, 30.288], [4.101, 12.83, 30.288], [2.402, 15.141, 30.288], [6.933, 12.83, 30.288], [5.234, 15.141, 30.288], [3.535, 5.9, 30.288], [6.367, 5.9, 30.288]]}, "notes_on_the_results": {"warnings": ["The film wasn't laid on the reconstruction whose surface energy is given, but on a costlier one. On the lower one its height, its structure and any barrier could differ a good deal."], "why_null": "Values of work_of_adhesion_J_per_m2, work_to_part_J_per_m2, work_to_part_before_sides_relax_J_per_m2, work_to_part_by_PET_MAD_J_per_m2, given_back_as_sides_relax_J_per_m2, contact_angle_degrees, electron_barrier_with_HSE06_edges_eV and barrier_range_over_the_middle_atoms_eV that aren't known to be sound are left out."}, "run_times": ["search of a film's placings with PET-MAD (120 atoms): 105 s on 16 vCPUs (AMD EPYC).", "r²SCAN+rVV10 relaxation of a slab, 5 runs (40 to 120 atoms): 54 to 794 s each on 16 vCPUs (AMD EPYC, Intel Xeon).", "r²SCAN+rVV10 levels of a slab (120 atoms): 100 s on 16 vCPUs (AMD EPYC)."]}